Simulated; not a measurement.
{"series": "AlI* → Al* + I* on Al₃Ta(110)", "what_changes": "the layer that covers the face", "about": "These values are gathered from the members' own records, and the series may have further members that aren't given here. A pair of members is compared in the methods that have both. The methods disagree on it if two put it in opposite orders, each by more than any stated margin, and it's otherwise too close to tell if one is within that margin. Signs are counted likewise. A percentage is null where the mean size is within the margin. Agreement between methods doesn't show that they're right.", "quantities": [{"quantity": "the top above the free molecule, in eV", "methods_and_checks": ["Plane-wave PAW DFT. rev-vdW-DF2 made the structures and vibrations, from starts that learned potentials proposed, and r²SCAN+rVV10, optB88-vdW and RPBE are single points on those structures. optB88-vdW is close kin to rev-vdW-DF2, so their agreement shows little. RPBE has no dispersion, so it binds large fragments too weakly, to the slab and to each other. A star marks what is adsorbed. Energies are electronic, with no zero-point energy unless they say so. PET-MAD ran with D3 dispersion. A covered cell keeps its whole layer, and no barrier to getting through that is counted. Against 15 barriers of small molecules on Ru, Rh, Ir and NiAl, derived from measurements (three are those of functionals that match molecular beams, one of them RPBE), the mean absolute error was 0.41 eV (46% of the mean size) in rev-vdW-DF2, 0.50 (55%) in r²SCAN+rVV10, 0.35 (39%) in optB88-vdW and 0.16 (18%) in RPBE. On average rev-vdW-DF2 put the 7 from the gas 0.56 eV (77%) too low, the 5 splittings on the surface 0.29 eV (31%) too low and the 3 recombinations 0.28 eV (22%) too high. In rev-vdW-DF2, 29 differences between them of over 0.2 eV (0.87 on average) were 58% off, and 86% had the right sign. So rev-vdW-DF2 missed our pass mark (0.2 eV and 25%, with differences under 50% off and 85% right in sign). RPBE met it. Trends between faces are barely tested. No measured case had a halogen, a precursor or a large ligand, or was on Mo or a silicide. That check is of clean faces. Among spectators only two values were checked, water's binding among O on Ru and CO's barrier to burning among O on Rh (with 0.44 of a layer, against the measured 0.5), and the mean absolute error was 0.18 eV (20% of the mean size) in rev-vdW-DF2, 0.33 (37%) in r²SCAN+rVV10, 0.18 (21%) in optB88-vdW and 0.27 (30%) in RPBE. These are too few for a pass."], "members": [{"member": "none", "rev-vdW-DF2": -1.58, "r²SCAN+rVV10": -1.92, "optB88-vdW": -1.49, "RPBE": -1.14}, {"member": "Al*, 24 in the cell, or 17.2 a nm²", "note": "Its own record lists doubts.", "rev-vdW-DF2": -1.36, "r²SCAN+rVV10": -1.45, "optB88-vdW": -1.33, "RPBE": -0.85}], "agreement": {"margin": 0.05, "all methods but RPBE": {"on_each_member's_sign": {"agree": 2, "disagree": 0}, "on_each_pair's_order": {"agree": 1, "disagree": 0}}, "all methods": {"on_each_member's_sign": {"agree": 2, "disagree": 0}, "on_each_pair's_order": {"agree": 1, "disagree": 0}}, "r²SCAN+rVV10 against rev-vdW-DF2": {"on_each_member's_sign": {"agree": 2, "disagree": 0}, "on_each_pair's_order": {"agree": 1, "disagree": 0}, "mean_difference": -0.215, "mean_absolute_difference_as_percent_of_the_mean_size": 14.6, "mean_absolute_difference_in_changes_between_members_as_percent_of_their_mean_size": 113.6}, "optB88-vdW against rev-vdW-DF2": {"on_each_member's_sign": {"agree": 2, "disagree": 0}, "on_each_pair's_order": {"agree": 1, "disagree": 0}, "mean_difference": 0.06, "mean_absolute_difference_as_percent_of_the_mean_size": 4.1, "mean_absolute_difference_in_changes_between_members_as_percent_of_their_mean_size": 27.3}, "RPBE against rev-vdW-DF2": {"on_each_member's_sign": {"agree": 2, "disagree": 0}, "on_each_pair's_order": {"agree": 1, "disagree": 0}, "mean_difference": 0.475, "mean_absolute_difference_as_percent_of_the_mean_size": 32.3, "mean_absolute_difference_in_changes_between_members_as_percent_of_their_mean_size": 31.8}}}]}